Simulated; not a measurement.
{"series": "Br on C's site in different crystals, at a charge of +3, as a scatterer of heat", "what_changes": "the host, in order of its own conductivity", "about": "These values are gathered from the members' own records, and the series may have further members that aren't given here. A pair of members is compared in the methods that have both. The methods disagree on it if two put it in opposite orders, each by more than any stated margin, and it's otherwise too close to tell if one is within that margin. Signs are counted likewise. A percentage is null where the mean size is within the margin. Agreement between methods doesn't show that they're right.", "quantities": [{"quantity": "the thermal resistivity that 1e20 defects per cm³ add at 300 K, in m K/kW", "methods_and_checks": ["Each value is from VASP's force constants in that method, our T-matrix for one defect, and phono3py's Boltzmann equation, with our own sum over the three lowest branches. HSE06 and PBEsol take part of their force constants from r²SCAN, so the three aren't independent. Scattering by free carriers is left out, and for dopants that give them the measured added resistivity is typically four times r²SCAN's. For other impurities r²SCAN's is typically off by a factor of 1.6, either way. Both missed our pass mark of 1.5. Defects nearly always lower the conductivity, so the tally of signs says little here."], "members": [{"member": "4H-SiC", "note": "It's at 2b (0.3333, 0.6667, 0.4381).", "r²SCAN": 4.02, "HSE06": 4.0, "PBEsol": 4.39}, {"member": "3C-SiC", "r²SCAN": 3.44, "HSE06": 3.46, "PBEsol": 3.82}], "agreement": {"all methods": {"on_each_member's_sign": {"agree": 2, "disagree": 0}, "on_each_pair's_order": {"agree": 1, "disagree": 0}}, "HSE06 against r²SCAN": {"on_each_member's_sign": {"agree": 2, "disagree": 0}, "on_each_pair's_order": {"agree": 1, "disagree": 0}, "mean_difference": 0.0, "mean_absolute_difference_as_percent_of_the_mean_size": 0.5, "mean_absolute_difference_in_changes_between_members_as_percent_of_their_mean_size": 6.9}, "PBEsol against r²SCAN": {"on_each_member's_sign": {"agree": 2, "disagree": 0}, "on_each_pair's_order": {"agree": 1, "disagree": 0}, "mean_difference": 0.375, "mean_absolute_difference_as_percent_of_the_mean_size": 10.1, "mean_absolute_difference_in_changes_between_members_as_percent_of_their_mean_size": 1.7}}}, {"quantity": "the fall in the conductivity, as a mean over directions, at 300 K with 1e20 defects per cm³, in per cent", "methods_and_checks": ["Each value is from VASP's force constants in that method, our T-matrix for one defect, and phono3py's Boltzmann equation, with our own sum over the three lowest branches. HSE06 and PBEsol take part of their force constants from r²SCAN, so the three aren't independent. Scattering by free carriers is left out, and for dopants that give them the measured added resistivity is typically four times r²SCAN's. For other impurities r²SCAN's is typically off by a factor of 1.6, either way. Both missed our pass mark of 1.5. Defects nearly always lower the conductivity, so the tally of signs says little here."], "members": [{"member": "4H-SiC", "note": "It's at 2b (0.3333, 0.6667, 0.4381).", "r²SCAN": 62.4, "HSE06": 64.5, "PBEsol": 64.5}, {"member": "3C-SiC", "r²SCAN": 62.1, "HSE06": 64.1, "PBEsol": 63.9}], "agreement": {"margin": 1.0, "all methods": {"on_each_member's_sign": {"agree": 2, "disagree": 0}, "on_each_pair's_order": {"agree": 0, "disagree": 0, "too_close_to_tell": 1}}, "HSE06 against r²SCAN": {"on_each_member's_sign": {"agree": 2, "disagree": 0}, "on_each_pair's_order": {"agree": 0, "disagree": 0, "too_close_to_tell": 1}, "mean_difference": 2.05, "mean_absolute_difference_as_percent_of_the_mean_size": 3.3, "mean_absolute_difference_in_changes_between_members_as_percent_of_their_mean_size": null}, "PBEsol against r²SCAN": {"on_each_member's_sign": {"agree": 2, "disagree": 0}, "on_each_pair's_order": {"agree": 0, "disagree": 0, "too_close_to_tell": 1}, "mean_difference": 1.95, "mean_absolute_difference_as_percent_of_the_mean_size": 3.1, "mean_absolute_difference_in_changes_between_members_as_percent_of_their_mean_size": null}}}, {"quantity": "the guest's mean stiffness against being moved alone, as a change in per cent from that of the atom that it replaces", "methods_and_checks": ["Each value is from VASP's force constants in that method, our T-matrix for one defect, and phono3py's Boltzmann equation, with our own sum over the three lowest branches. HSE06 and PBEsol take part of their force constants from r²SCAN, so the three aren't independent. Scattering by free carriers is left out, and for dopants that give them the measured added resistivity is typically four times r²SCAN's. For other impurities r²SCAN's is typically off by a factor of 1.6, either way. Both missed our pass mark of 1.5."], "members": [{"member": "4H-SiC", "note": "It's at 2b (0.3333, 0.6667, 0.4381).", "r²SCAN": -41.0, "HSE06": -42.0, "PBEsol": -43.0}, {"member": "3C-SiC", "r²SCAN": -41.0, "HSE06": -42.0, "PBEsol": -43.0}], "agreement": {"margin": 2.0, "all methods": {"on_each_member's_sign": {"agree": 2, "disagree": 0}, "on_each_pair's_order": {"agree": 0, "disagree": 0, "too_close_to_tell": 1}}, "HSE06 against r²SCAN": {"on_each_member's_sign": {"agree": 2, "disagree": 0}, "on_each_pair's_order": {"agree": 0, "disagree": 0, "too_close_to_tell": 1}, "mean_difference": -1.0, "mean_absolute_difference_as_percent_of_the_mean_size": 2.4, "mean_absolute_difference_in_changes_between_members_as_percent_of_their_mean_size": null}, "PBEsol against r²SCAN": {"on_each_member's_sign": {"agree": 2, "disagree": 0}, "on_each_pair's_order": {"agree": 0, "disagree": 0, "too_close_to_tell": 1}, "mean_difference": -2.0, "mean_absolute_difference_as_percent_of_the_mean_size": 4.9, "mean_absolute_difference_in_changes_between_members_as_percent_of_their_mean_size": null}}}]}